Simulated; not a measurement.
{"subject": "Diffusion of one W adatom on Fe(100)", "series": ["Adatoms on Fe(100), in which the adatom changes", "W adatoms on metals' bcc (100) faces, in which the substrate's metal changes"], "method": {"RPBE": "Plane-wave PAW in the DFT code, with a cutoff of 420 eV (the middle of a smooth one), 3 × 3 k-points centred on Γ, Gaussian smearing of 0.15 eV extrapolated to zero, and a dipole correction. Spin is collinear, with a free moment. Each site and saddle is converged to 0.03 eV/Å on DFT's own forces, and each saddle's DFT curvature along its path is negative or nearly zero, unless a doubt says otherwise. Forces had an SCF tolerance of 1e-6 eV an atom, which is looser than the default. Each energy had the default, and the program's search for lower electronic states. In a magnetic slab that search keeps the order of the slab's moments.", "r²SCAN+rVV10": "Converged in the same way at its own lattice constant (-0.2%), with a cutoff of 510 eV. Its points began at RPBE's, and it had no search of its own for other sites or paths.", "search": "The learned potential PET-OMat-S v1.0.0, corrected to this case's 20 RPBE points, proposed the structures. From 5 unlike places it found 1 site and traced 1 path between sites, and 2 exchanges with one surface atom, of which DFT followed the lowest if it came within about 0.6 eV of the hops. Every energy here is DFT's, but which sites a saddle joins, and the stability of each point in other directions, rest on that corrected potential.", "left_out": "The energies have no zero-point or thermal part, and no spin–orbit coupling. The cell is neutral, and the surface has no defects but those named."}, "known_errors": ["Against 87 measured barriers on flat faces, mostly of metals, r²SCAN+rVV10's median error is 26% (0.08 eV), more often too high than too low, which misses our mark of 20%. Between cases that share an adatom or a substrate and differ by over 0.1 eV, it has the right order in 169 of 186 pairs, with a mean error of 47% of the mean difference. The measurements have errors too, and those of different laboratories sometimes differ severalfold. On the 67 that all three have, the median errors are 25% in r²SCAN+rVV10, 26% in PBEsol and 19% in RPBE.", "Against 26 measured adsorption energies of metal atoms, nearly all on metals, r²SCAN+rVV10's median error is 26% (0.53 eV; always guessing the measured median gives 15%), and it binds too strongly in 21. That misses our mark of 10%.", "A harder search from other starts, begun on another potential, was made for 24 random cases of this sort. It changed none of 31 barriers by over 0.03 eV, and 2 more had a value in only one of the searches. Rearranged structures are only met by chance, and it met one over 0.1 eV below the usual search's lowest in 1 of those cases. In one its lowest site was 1.6 eV (20%) higher.", "In 15 random cases on flat metals, two more layers with a finer k-mesh and more vacuum changed barriers by a mean of 0.01 eV (2% of their mean size) and at most 0.03 eV, and adsorption energies by a mean of 0.04 eV (1% or less of their mean size) and at most 0.14 eV. In 1 case the larger cell gave no barrier. In one more the two cells' lowest sites were unlike structures, 2.8 eV apart.", "In 11 random cases on flat metals, a wider cell changed barriers by a mean of 0.01 eV (3% of their mean size) and at most 0.07 eV, and adsorption energies by a mean of 0.04 eV (1% of their mean size) and at most 0.11 eV. In one more the two cells' lowest sites were unlike structures, 1.1 eV apart."], "meanings": "An adsorption energy is from the clean slab and the free atom, and is negative where the atom binds. A barrier for hopping is the highest saddle on the lowest route that was found from the adatom's lowest site to a copy of it, less that site's energy. A structure counts as rearranged, and not as a site, if an atom of the slab has left its place, or if the adatom lies over 2 Å below where it would touch the slab from above (by covalent radii). In an exchange the adatom takes a surface atom's place, and that atom becomes the adatom. Its barrier also counts from the lowest site.", "energies_eV": {"barrier for hopping, in the easiest direction": {"RPBE": 0.408, "r²SCAN+rVV10": 0.484}, "barrier for exchange with a surface atom": {"RPBE": 0.416, "r²SCAN+rVV10": 0.53}, "adsorption energy": {"RPBE": -5.475, "r²SCAN+rVV10": -5.259}, "energy after an exchange, from the adatom's lowest site": {"RPBE": -0.996}}, "rates_per_second": {"about": "At 25, 100, 250 and 400 °C, for crossing one copy of that saddle from the site that its barrier counts from, by transition-state theory with no tunnelling or recrossing. Every method takes RPBE's prefactors, which treat the adatom alone, on a held slab, as a quantum harmonic oscillator. The prefactors haven't been checked against measurements, and an error of 0.1 eV in a barrier changes a rate 49-fold at 25 °C and 5.6-fold at 400 °C.", "hopping, in the easiest direction": {"prefactor": "1.3e12, 1.3e12, 1.3e12, 1.3e12 (from vibrations of 2.2, 2.2 and 4.0 THz at the site, and 3.7 and 3.9 THz across the saddle)", "RPBE": "1.6e5, 4.0e6, 1.5e8, 1.1e9", "r²SCAN+rVV10": "8.4e3, 3.7e5, 2.8e7, 3.1e8"}, "exchange with a surface atom": {"prefactor": "1.3e12, 1.3e12, 1.3e12, 1.3e12 (assumed to be that for hopping in the easiest direction, so these rates may be tenfold off or more)", "RPBE": "1.2e5, 3.1e6, 1.3e8, 9.9e8", "r²SCAN+rVV10": "1.4e3, 8.9e4, 1.0e7, 1.4e8"}}, "routes_in_RPBE": {"barrier for hopping, in the easiest direction": "Routes of this height span the whole plane. On the corrected potential one of them has 1 move, of 2.9 Å, and advances by (-2.9, 0.0) Å.", "barrier for exchange with a surface atom": "On the corrected potential the Fe atom that is pushed out ends 4.0 Å from where the adatom was."}, "sites_and_saddles_in_RPBE": {"lowest site": {"place": "a fourfold hollow", "nearest_neighbours_A": "4 Fe at 2.38, 1 Fe at 2.77", "height_over_the_clean_slab's_outermost_atom_A": 1.3, "most_displaced_atom_of_the_slab": "Fe, by 0.06 Å", "adatom's_Bader_charge_e": -0.03, "adatom's_Hirshfeld_moment_muB_along_the_top_layer's": -1.24, "change_in_the_work_function_eV": -0.14, "atoms_around_the_adatom_A": "W 0.00 0.00 0.00; Fe 1.41 1.41 -1.30; Fe -1.41 1.41 -1.30; Fe 1.41 -1.41 -1.30; Fe -1.41 -1.41 -1.30; Fe 0.00 0.00 -2.77; Fe 0.00 2.86 -2.72; Fe 2.86 0.00 -2.72; Fe -2.86 0.00 -2.72; Fe 0.00 -2.86 -2.72"}, "saddle of the hop": {"energy_over_the_lowest_site_eV": 0.408, "place": "a bridge", "nearest_neighbours_A": "2 Fe at 2.18", "height_over_the_clean_slab's_outermost_atom_A": 0.99, "most_displaced_atom_of_the_slab": "Fe, by 0.46 Å", "adatom's_Bader_charge_e": 0.03, "adatom's_Hirshfeld_moment_muB_along_the_top_layer's": -1.28, "change_in_the_work_function_eV": 0.05, "adatom's_rough_share_of_the_motion_along_the_path": 0.87, "atoms_around_the_adatom_A": "W 0.00 0.00 0.00; Fe 0.00 -1.88 -1.10; Fe 0.00 1.88 -1.10; Fe -1.36 0.00 -2.38; Fe 1.36 0.00 -2.38; Fe -2.66 1.37 -0.89; Fe 2.66 1.37 -0.89; Fe -2.66 -1.37 -0.89; Fe 2.66 -1.37 -0.89; Fe -1.49 2.93 -2.50; Fe 1.49 -2.93 -2.50; Fe 1.49 2.93 -2.51; Fe -1.49 -2.93 -2.50; Fe 0.00 1.45 -3.90; Fe 0.00 -1.45 -3.90"}, "saddle of the exchange": {"energy_over_the_lowest_site_eV": 0.416, "nearest_neighbours_A": "1 Fe at 2.28, 1 Fe at 2.41, 2 Fe at 2.42, 1 Fe at 2.68", "height_over_the_clean_slab's_outermost_atom_A": 0.6, "most_displaced_atom_of_the_slab": "Fe, by 1.21 Å, with its neighbours 1 Fe at 2.27, 2 Fe at 2.42, 1 W at 2.42 Å", "adatom's_Bader_charge_e": 0.02, "adatom's_Hirshfeld_moment_muB_along_the_top_layer's": -1.03, "change_in_the_work_function_eV": 0.19, "adatom's_rough_share_of_the_motion_along_the_path": 0.25, "atoms_around_the_adatom_A": "W 0.00 0.00 0.00; Fe 0.52 0.52 -2.16; Fe 2.14 -0.95 -0.59; Fe -0.96 2.14 -0.59; Fe -1.72 -1.70 -0.10; Fe 1.85 1.85 -0.57; Fe 0.40 -2.26 -1.86; Fe -2.26 0.41 -1.86; Fe -0.93 -0.93 -3.54; Fe 3.36 0.52 -2.05; Fe 0.52 3.37 -2.05; Fe -2.40 -2.40 -2.15; Fe 1.93 -0.94 -3.50; Fe -0.95 -3.96 -0.55; Fe -0.95 1.93 -3.50; Fe -3.97 -0.94 -0.54"}, "end of the exchange": {"energy_over_the_lowest_site_eV": -0.996, "nearest_neighbours_A": "1 Fe at 2.44, 1 Fe at 2.47, 2 Fe at 2.48, 1 Fe at 2.52, 2 Fe at 2.79, 2 Fe at 2.84", "height_over_the_clean_slab's_outermost_atom_A": -0.0, "most_displaced_atom_of_the_slab": "Fe, by 2.45 Å, with its neighbours 2 Fe at 2.41, 1 Fe at 2.42, 1 W at 2.44 Å", "place": "in the place of the atom that it pushed out", "adatom's_Bader_charge_e": 0.19, "adatom's_Hirshfeld_moment_muB_along_the_top_layer's": -0.98, "change_in_the_work_function_eV": 0.05, "atoms_around_the_adatom_A": "W 0.00 0.00 0.00; Fe -1.41 -1.41 1.40; Fe 1.44 -1.42 -1.43; Fe -1.42 1.44 -1.43; Fe -1.43 -1.43 -1.44; Fe 1.45 1.45 -1.45; Fe 2.79 0.06 0.00; Fe 0.06 2.79 0.00; Fe -0.02 -2.84 0.04; Fe -2.84 -0.02 0.04; Fe 0.01 0.01 -2.92; Fe 2.83 -2.81 -0.01; Fe -2.82 -2.82 0.04; Fe -2.81 2.83 -0.01; Fe 2.83 2.83 0.00; Fe 0.01 -2.85 -2.90; Fe -2.85 0.01 -2.90; Fe 2.87 0.01 -2.91; Fe 0.01 2.88 -2.91"}}, "clean_surface": {"work_function_eV": {"RPBE": 3.71, "r²SCAN+rVV10": 3.82}, "top_layer's_d_band_centre_from_the_Fermi_level_eV": {"RPBE": {"Fe": -1.15}}, "largest_Hirshfeld_moment_of_an_atom_muB": {"RPBE": 3.12, "r²SCAN+rVV10": 3.29}}, "free_atom": {"moment_muB": {"RPBE": 6.0, "r²SCAN+rVV10": 6.0}, "note": "Each is that method's lowest state, while the real atom has 4 unpaired electrons (by ASE's table)."}, "run_times": ["r²SCAN+rVV10 relaxation of a bulk metal in the DFT code (1 atoms): 10 s on 8 vCPUs (AMD EPYC).", "r²SCAN+rVV10 relaxation of a clean slab (96 atoms): 678 s on 16 vCPUs (AMD EPYC).", "RPBE relaxation of a bulk metal in the DFT code (1 atoms): 7 s on 8 vCPUs (AMD EPYC).", "RPBE relaxation of a clean slab, 2 runs (96 atoms): 72 to 321 s each on 16 vCPUs (AMD EPYC).", "search for sites and paths on the learned potential PET-OMat-S v1.0.0 (97 atoms): 471 s on 8 vCPUs (AMD EPYC).", "RPBE single points that steer the search in the DFT code, 4 runs (97 atoms): 344 to 479 s each on 16 vCPUs (AMD EPYC, AMD EPYC 9755, Intel Xeon).", "search for sites and paths on the learned potential PET-OMat-S v1.0.0, corrected to the DFT points so far, 2 runs (97 atoms): 223 to 236 s each on 8 vCPUs (AMD EPYC).", "RPBE points that settle a minimum, and its search for lower states, in the DFT code, 2 runs (97 atoms): 641 to 733 s each on 16 vCPUs (Intel Xeon).", "RPBE points that settle a saddle, and its search for lower states, in the DFT code, 2 runs (97 atoms): 1,075 to 2,532 s each on 16 vCPUs (Intel Xeon).", "RPBE single point of a clean slab, with the search for lower states, in the DFT code (96 atoms): 370 s on 16 vCPUs (AMD EPYC).", "RPBE states of a free atom in the DFT code (1 atoms): 13 s on 8 vCPUs (AMD EPYC).", "RPBE single points for the adatom's vibrations in the DFT code, 2 runs (97 atoms): 945 to 967 s each on 16 vCPUs (AMD EPYC 9755).", "r²SCAN+rVV10 single point of a clean slab, with the search for lower states, in the DFT code (96 atoms): 722 s on 16 vCPUs (AMD EPYC).", "r²SCAN+rVV10 states of a free atom in the DFT code (1 atoms): 32 s on 8 vCPUs (AMD EPYC).", "r²SCAN+rVV10 points that settle a minimum, and its search for lower states, in the DFT code (97 atoms): 1,213 s on 32 vCPUs (AMD EPYC).", "r²SCAN+rVV10 points that settle a saddle, and its search for lower states, in the DFT code, 2 runs (97 atoms): 830 to 933 s each on 32 vCPUs (AMD EPYC)."]}